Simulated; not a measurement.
{"formula": "CaYAuSi3", "space_group": "Fmmm", "property": "optical response and colour of a metal", "method": {"name": "r²SCAN", "program": "dft", "known_error": "In our tests on 21 metals, its reflectance near 633 nm missed the measured one by 4 percentage points in the median, but by 19 to 28 in copper, TiN and AuAl₂, and in an earlier test by 38 in VN."}, "notes": ["The spectrum is that of independent particles, without local fields or spin–orbit coupling. The free electrons' damping isn't calculated, but taken as 0.1 eV. The transitions between bands are smeared by 0.1 eV, and their lifetimes, which would smooth peaks and dips, are left out.", "A reflectance is a flat surface's at normal incidence, and the colour is that of its mirror reflection in daylight. They and ε are means over polarisations. The film is free-standing and has that mean ε, and the sunlight is AM1.5G. The sphere is far smaller than the wavelength, and a value for a range is a mean over photon energy.", "The lowest plasmon is taken as the first energy at which ε₁ rises through zero with an ε₂ under 2, or under 5 if that zero is sharp. The strongest peak of energy loss can lie far higher. Over 8 eV ε₁ often grazes zero, so the plasmon can be many eV wide, and another zero could have counted. Its energy hasn't been tested against measurement."], "values": {"unscreened_plasma_energy_of_free_electrons_eV": 3.42, "least_unscreened_plasma_energy_over_polarisations_eV": 3.09, "polarisation_of_plasmon_and_onset": "along a", "lowest_plasmon_eV": 15.13, "interband_onset_eV": null, "reflectance_percent": {"450 nm": 45, "550 nm": 48, "633 nm": 45, "650 nm": 44}, "permittivity_at_633_nm": {"ε1": 12, "ε2": 15}, "interband_ε2": {"0.5 eV": 19, "0.75 eV": 16, "1 eV": 11, "1.25 eV": 8.4, "1.5 eV": 11, "2 eV": 15, "3 eV": 13, "5 eV": 7.9}, "colour_CIELAB": {"L*": 74, "a*": -4, "b*": 1, "C*": 5}, "sunlight_absorbed_by_an_opaque_piece_percent": 54, "daylight_through_a_10_nm_film_percent": 22, "width_of_hyperbolic_range_eV": 0.0, "absorption_of_a_small_sphere_in_water_um2_per_um3": {"400 to 700 nm": 13, "700 to 1350 nm": 6.0}, "mean_interband_ε2_from_800_to_2500_nm": 12}, "structure": {"cell": {"a": 8.199, "b": 8.482, "c": 14.134}, "sites": [["Ca", "8h", 0, 0.249, 0], ["Y", "8f", 0.25, 0.25, 0.25], ["Au", "8i", 0, 0, 0.3336], ["Si", "8i", 0, 0, 0.1646], ["Si", "16n", 0.2458, 0, 0.083]], "relaxed_in": "r²SCAN", "starting_structure": "a calculated one from the Open Quantum Materials Database"}, "ground_state": {"method": "r²SCAN", "program": "dft", "energy_above_hull_meV_per_atom": 26, "magnetic_order": "none"}, "notes_on_the_results": {"notes": ["The free electrons' plasma energy is 3.42 eV (3.9 along a, 3.1 along b and 3.2 along c). The plasmon is given for light polarised along a, where the crystal conducts best. That polarisation's ε₁ first rises through zero at 0.98 eV, but with an ε₂ of 11 that is too damped to count as a plasmon. The lowest zero that is sharp, or has little loss, is the plasmon at 15.13 eV.", "Up to 8 eV, the mean ε₂ of the transitions between bands has a local peak of 22 at 2.4 eV. For light polarised along a, the ε₂ of the transitions between bands is already over 1 at 0.3 eV, the lowest energy that is looked at, so no onset is given. A clear window, in which it stays under 1 just above the plasmon, is looked for only where the plasmon lies under 5 eV.", "At 633 nm, depending on the polarisation, it reflects 47% along a, 40% along b and 47% along c, a contrast of 7 points.", "Between 0.5 and 5 eV, a small sphere of it in water absorbs with its most prominent peak at 1.08 eV, where its cross-section for each volume is 7.5 μm² per μm³ and ε is 3.3 + 9.9i for the polarisation that absorbs most. By 5 eV that cross-section has risen further, to 62. The sphere's plasmon needs ε₁ near −3.5 and a small ε₂.", "From 3.75 eV to 6.29 eV, ε₁ is negative for one polarisation and positive for another, and that is the widest of several such stretches. But to count as hyperbolic it has to be larger in size than ε₂ in both, and no such range is 0.05 eV wide. Within that stretch it comes nearest at 4.02 eV, where ε is −4.1 + 16i along a, 3.1 + 8.2i along b and −7.1 + 18i along c."]}, "run_times": {"this_property": ["r²SCAN single point with independent-particle optics (12 atoms, 243 k-points, 144 bands, k·p interpolation between the k-points): 2.0 min on 4 vCPUs (AMD EPYC)."]}}